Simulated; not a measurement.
{"formula": "C8H4MnO4", "space_group": "P2/c", "property": "magnetic ground state among collinear orders", "method": {"name": "r²SCAN+rVV10", "program": "dft", "known_error": "On insulators without a U in our tests, it told rightly whether a magnet has a net moment or is an antiferromagnet in 124 of 135, missed measured ordered moments by 0.4 μB on average, and gave an order to 9 of 22 that really have none. Its competing phases and elements may have used one too. Put on one zero, their energies agreed within 0.13 meV per atom in nine of ten, but about one magnetic run in fifty ended in another state."}, "notes": ["The moments are spins alone, and a site's is that within a sphere whose radius is about 0.4 of its atom's shortest bond.", "Without a U, the gap in r²SCAN+rVV10 of a compound with moments on an open d shell can be several times too narrow."], "caution": "Some of these results are doubtful; see the notes after them.", "structure": {"cell": {"a": 4.643, "b": 13.312, "c": 6.166, "beta": 114.97}, "sites": [["Mn", "2e", 0, 0.0548, 0.25], ["H", "4g", 0.2707, 0.492, 0.9076], ["H", "4g", 0.4499, 0.3292, 0.4378], ["C", "4g", 0.1541, 0.4211, 0.8384], ["C", "4g", 0.1568, 0.239, 0.8396], ["C", "4g", 0.3082, 0.3308, 0.9252], ["C", "4g", 0.3441, 0.1477, 0.9603], ["O", "4g", 0.2015, 0.0697, 0.9876], ["O", "4g", 0.3598, 0.1547, 0.4576]], "relaxed_in": "r²SCAN+rVV10", "starting_structure": "a measured one from the Crystallography Open Database"}, "values": {"magnetic_order": "antiferromagnetic", "kind_of_order_is_decided_in_this_method": true, "net_moment_μB_per_formula_unit": 0.0, "site_moments_μB": {"Mn": [4.14, -4.14]}, "list_of_orders": [{"order": "the ground state's order (spins opposed in none of the Mn–Mn pairs at 3.41 Å, all at 4.59 Å and none at 12.25 Å)", "energy_meV_per_magnetic_atom": -8.3}, {"order": "spins opposed in none of the Mn–Mn pairs at 3.41 Å, all at 4.59 Å and all at 12.25 Å", "energy_meV_per_magnetic_atom": -8.3}, {"order": "spins opposed in half of the Mn–Mn pairs at 3.41 Å, half at 4.59 Å and half at 12.25 Å", "energy_meV_per_magnetic_atom": -3.7}, {"order": "spins opposed in half of the Mn–Mn pairs at 3.41 Å, all at 4.59 Å and half at 12.25 Å", "energy_meV_per_magnetic_atom": -3.4}, {"order": "parallel spins", "energy_meV_per_magnetic_atom": 0}, {"order": "spins opposed in all of the Mn–Mn pairs at 3.41 Å, none at 4.59 Å and all at 12.25 Å", "energy_meV_per_magnetic_atom": 0.8}]}, "ground_state": {"method": "r²SCAN+rVV10", "program": "dft", "energy_above_hull_meV_per_atom": 187}, "notes_on_the_results": {"notes": ["By their coarse meshes of k-points, the list's energies can be several meV off.", "Spins are parallel out to 3.41 Å, and opposed in all of the Mn–Mn pairs at 4.59 Å and in all at 4.64 Å. The spins form alternating (100) layers, 4.2 Å apart.", "This is the lowest state found from 11 collinear starts. The list's distances and energies, per Mn, are from rougher runs with fewer k-points, on the structure relaxed from parallel spins. With the two compared states relaxed and with the full k-points, this state lies 8.5 meV per Mn below parallel spins. The list leaves out further states, from 0.0 up."]}}